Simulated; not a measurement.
{"formula": "Fe3Pt", "space_group": "Pm-3m", "property": "relaxed structure and ground state", "method": {"name": "rev-vdW-DF2", "program": "VASP 6.6.1", "in_general": "The crystal is relaxed with density functional theory in VASP, a plane-wave PAW code, using rev-vdW-DF2, a nonlocal van der Waals functional, with spin. DFT starts from a learned potential's guess (PET-MAD or PET-OMat) where that lies near the starting structure, and from the starting structure too where the guess goes far. A few collinear magnetic orders are tried wherever a moment survives, and the relaxation keeps the starting symmetry unless such an order lowers it. All this is at 0 K, for perfectly ordered crystals, without zero-point energy, spin–orbit coupling or a Hubbard U. VASP gives the energies, forces and stresses, and our own optimiser moves the atoms and the cell, with the stress corrected for the finite cutoff.", "caveats": ["This functional's exchange is a GGA's, which makes a magnetic insulator's gap far too narrow, or closes it. In our test rev-vdW-DF2 gave NiCl₂ 1.0 eV, where HSE06 gave 4.2."]}, "notes": ["This functional's exchange is a GGA's, which makes a magnetic insulator's gap far too narrow, or closes it. In our test rev-vdW-DF2 gave NiCl₂ 1.0 eV, where HSE06 gave 4.2."], "values": {"volume_Å3_per_atom": 12.76, "density_g_per_cm3": 11.79, "formation_energy_eV_per_atom": -0.051, "band_gap_eV": 0.0, "magnetic_order": "ferromagnetic", "net_spin_moment_μB_per_formula_unit": 8.38, "largest_atomic_spin_moment_μB": 2.7}, "structure": {"cell": {"a": 3.71}, "sites": [["Fe", "3c", 0, 0.5, 0.5], ["Pt", "1a", 0, 0, 0]], "relaxed_in": "rev-vdW-DF2", "starting_structure": "a measured one from the Crystallography Open Database", "before_relaxation": {"space_group": "Pm-3m", "cell": {"a": 3.73}, "sites": [["Fe", "3c", 0, 0.5, 0.5], ["Pt", "1a", 0, 0, 0]]}}, "measured": ["Measured at an unlisted temperature: a = 3.730 Å (Buschow et al., Journal of Magnetism and Magnetic Materials 38, 1, 1983; COD 1523353). The relaxed volume is 1.6% smaller."], "notes_on_the_results": {"notes": ["Relaxed Fe₃Pt: space group Pm-3m, 4 atoms in the primitive cell, 12.76 Å³ per atom, 11.79 g/cm³", "Neighbours: Fe has 8 Fe at 2.62 Å and 4 Pt at 2.62 Å [cuboctahedron]. Pt has 12 Fe at 2.62 Å [cuboctahedron]. The shortest Pt–Pt distance is 3.71 Å.", "Formation energy: −0.051 eV per atom, from ferromagnetic bcc Fe (space group Im-3m) and fcc Pt (space group Fm-3m).", "Magnetism: ferromagnetic, with a net moment of 8.38 μB per formula unit (μ₀M = 1.912 T). The moments within atomic spheres, whose radii are about 0.4 of each atom's shortest bond and so grow with it, are Fe 2.70, Pt 0.40 μB.", "This is the lowest state found from nine collinear starts. On the structure relaxed from parallel spins, rougher runs with fewer k-points give the states these energies in meV per Fe, by the share of Fe–Fe pairs that are opposed: parallel, 0; 1/3 at 2.62 Å and 1/3 at 3.71 Å, +17.6; 1/4 at 2.62 Å and half at 3.71 Å, +43; 2/3 at 2.62 Å and 1/3 at 3.71 Å, +47. With each relaxed and with the full k-points, the best other state lies 19.1 meV per Fe higher. The list leaves out further states, from +61 up.", "Band gap (rev-vdW-DF2): none, so it is a metal. The density of states at the Fermi level, averaged over about 0.1 eV, is 1.09 per eV per atom. Its spin polarisation is 54%, in favour of the minority spin."]}, "run_times": {"this_calculation": ["VASP, rev-vdW-DF2 single point, 11 runs: from 29 s (4 atoms, 432 k-points, spin-polarised, light settings) to 9.2 min (8 atoms, 1,000 k-points, spin-polarised) on 16 vCPUs, summing to 26 min.", "VASP, rev-vdW-DF2 single point (16 atoms, 108 k-points, spin-polarised, light settings): 3.5 min on 32 vCPUs (AMD EPYC).", "The learned potential PET-OMat, finite-difference Hessian to precondition DFT's relaxation, 5 runs: from 7 s (4 atoms) to 10 s (8 atoms) on 4 vCPUs (AMD EPYC), summing to 44 s.", "VASP, rev-vdW-DF2 relaxation, 5 runs: from 98 s (4 atoms, 500 k-points, spin-polarised, 3 steps) to 14 min (8 atoms, 192 k-points, spin-polarised, 5 steps) on 16 vCPUs, summing to 25 min.", "VASP, rev-vdW-DF2 single point with band energies (4 atoms, 2,000 k-points, bands at 85 k-points, spin-polarised): 92 s on 16 vCPUs (Intel Xeon).", "Together these used 16 vCPU-hours."]}}